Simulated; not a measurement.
{"material": "amorphous Fe₆₅B₂₈C₇", "nominal_atomic_percent": {"B": 28.0, "C": 7.0, "Fe": 65.0}, "how_its_cells_were_made": "The learned potential PET-OMat-S 1.0 cooled 4 melts of about 100 atoms (starting temperature 2300 to 2500 K) at 64 to 69 K/ps, with its pressure corrected to DFT's, to 45% of their starting temperature, and then to 300 K in a few ps. VASP, in r²SCAN at one k-point, with collinear spin from a ferromagnetic start, then relaxed each glass's atoms and volume at 0 K. So fast a quench leaves more disorder than a real glass has, and the composition may really crystallise or unmix.", "cell": "Number 4 of 4. One cell's values scatter about the glass's.", "atoms_in_the_cell": {"B": 28, "C": 7, "Fe": 65}, "structure": {"method": "A learned potential's quench, relaxed in r²SCAN by VASP.", "cubic_cell_side_angstrom": 9.813, "positions_angstrom": {"B": [[0.62, 0.8, 1.94], [1.13, 5.26, 6.84], [1.97, 1.47, 7.81], [2.17, 6.03, 5.37], [7.7, 4.75, 2.29], [8.94, 4.43, 1.03], [0.15, 8.94, 5.28], [3.5, 0.45, 0.83], [8.17, 6.05, 3.47], [2.08, 4.24, 9.62], [5.82, 8.87, 0.26], [1.04, 2.14, 6.34], [4.9, 2.23, 5.2], [8.62, 3.02, 0.06], [3.67, 1.87, 7.56], [3.61, 9.33, 5.48], [6.78, 7.89, 1.44], [1.81, 7.64, 0.38], [7.58, 4.6, 6.23], [3.85, 3.21, 6.21], [9.32, 9.52, 8.79], [7.73, 6.25, 9.07], [1.69, 7.2, 2.18], [1.78, 3.58, 2.99], [1.93, 8.19, 8.37], [8.15, 1.97, 4.24], [4.27, 6.61, 8.41], [1.98, 8.96, 5.79]], "C": [[6.74, 0.31, 9.72], [6.6, 9.08, 6.48], [5.23, 6.48, 6.16], [5.07, 3.36, 0.46], [8.37, 2.12, 7.16], [5.91, 9.52, 3.57], [4.19, 5.17, 2.75]], "Fe": [[8.2, 2.64, 2.19], [7.75, 8.36, 9.43], [2.44, 1.68, 2.38], [5.72, 3.83, 2.41], [9.76, 8.56, 1.32], [0.41, 2.38, 3.94], [8.69, 5.98, 7.3], [2.18, 3.52, 7.62], [6.17, 1.8, 3.66], [0.07, 7.47, 3.53], [3.42, 7.51, 6.63], [3.8, 3.35, 3.87], [8.76, 0.91, 0.54], [4.11, 0.51, 3.77], [3.73, 5.18, 6.78], [2.73, 7.87, 4.07], [4.7, 1.85, 1.66], [2.33, 9.05, 1.98], [5.77, 6.75, 0.07], [0.97, 7.33, 6.49], [5.32, 8.25, 5.01], [6.62, 2.21, 0.2], [7.65, 3.59, 8.09], [8.29, 6.47, 1.3], [6.02, 6.19, 2.66], [4.84, 8.51, 2.15], [5.6, 8.19, 7.8], [1.86, 3.93, 5.21], [0.11, 4.52, 8.84], [9.79, 4.67, 2.93], [3.17, 9.67, 7.53], [5.2, 0.68, 6.5], [0.95, 5.71, 0.98], [7.04, 6.39, 5.3], [4.88, 0.73, 9.03], [6.98, 2.41, 5.92], [3.56, 6.55, 1.44], [7.43, 0.61, 7.86], [3.18, 4.01, 1.53], [8.47, 8.42, 6.8], [9.48, 3.63, 6.4], [9.81, 7.33, 8.95], [7.45, 8.06, 3.36], [3.71, 8.4, 9.58], [0.75, 2.9, 1.05], [6.91, 0.16, 1.94], [5.28, 3.08, 7.98], [2.21, 6.11, 8.6], [4.27, 6.06, 4.46], [6.79, 4.59, 0.33], [1.49, 0.26, 9.74], [6.22, 5.6, 7.66], [9.21, 1.09, 5.79], [2.79, 1.48, 5.66], [3.02, 2.27, 9.57], [5.59, 4.28, 5.43], [2.17, 5.53, 3.34], [9.57, 5.65, 5.13], [1.44, 0.18, 4.03], [8.96, 0.23, 3.28], [0.77, 9.66, 7.27], [0.0, 1.93, 8.38], [7.27, 0.04, 4.96], [4.19, 4.78, 9.31], [7.74, 4.05, 4.22]]}}, "density": {"method": "The volume that VASP's r²SCAN gave after the learned potential's quench.", "known_error": "Against 31 measured amorphous metals it was 3% high on average, and its root-mean-square error in a change was 9%.", "g_per_cm3": 7.06}}